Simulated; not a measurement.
{"reaction": "[Ru(SO₄)(H₂O)₅]⁺ + e⁻ ⇌ [Ru(SO₄)(H₂O)₅]", "what": "Reduction of Ru(III) with 1 × sulfate, at a net charge of +1, to Ru(II), with no proton", "ligand": {"name": "sulfate", "as_a_neutral_molecule": "H₂SO₄", "SMILES_without_its_movable_protons,_and_with_its_donors_numbered": "[O-:1]S([O-:2])(=[O:3])=[O:4]"}, "about": "An equilibrium in water at 25 °C and infinite dilution, of the sort that decides what wet etches, cleans and polishes dissolve and keep in solution. A complex here has one central atom, and is given in its lowest form found, with whatever number of bound waters that has. Ions and ligands are crossed to fill series, so many of these species would really precipitate, polymerise or react further, or form too slowly to be seen, and none of that is considered.", "series": ["Reduction of M(III) with 1 × sulfate, at a net charge of +1, to M(II), with no proton", "Reduction of Ru(III) with 1 × L, at a net charge of +1, to Ru(II), with no proton", "Reduction of Ru(III) with n × sulfate, at a net charge of +3 − 2n, to Ru(II), with no proton", "Reduction of Ru(III) with 1 × sulfate, at a net charge of q, to Ru(II), with no proton"], "method": {"solvent": "There are two models of the water, both inside a continuum. The fuller one gives each solute 12 explicit outer waters, beyond any that are bound to its centre. The other has no outer waters. The continuum has no hydrogen bonds, and hydrates small or highly charged ions too weakly, so without outer waters a reaction that neutralises charge is often too favourable by many powers of ten.", "structures": "The learned potential OrbMol-v2, with a cheap continuum and corrections from DFT, searched the number of bound waters, the donors, the protons' places, the shape and the conformation. The lowest forms were then relaxed in B3LYP-D4 by PySCF, in C-PCM water with SMD's radii, with def2-SVP on H to F, def2-TZVP on heavier atoms (less the main groups' f functions), and diffuse functions on N, chalcogens and halogens. They were ranked by their free energy in ωB97M-V, the main method, less 8 kJ/mol for each bound water, which is our estimate of its gain from outer waters. The lowest was given outer waters, as were any close second and any likely form with one or two more bound waters, which may last only among outer ones. The lowest of those was then taken, by that method and the potential's vibrations, or by DFT's own where those were in doubt. It's used in every method. The model with no outer waters uses the form from which that cluster was begun, which needn't be its own lowest. Except under its clusters, a species is described below as it is with no outer waters.", "outer_waters": "The learned potential searched about 250 arrangements of the outer waters on that form, and B3LYP-D4 relaxed the whole of the likeliest cluster in which the solute keeps its protons and ligands. Its vibrations are from one-sided differences of DFT's forces, less the potential's estimate of their anharmonic error. A solute X has the chemical potential of X(H₂O)₁₂, less that of (H₂O)₁₂ at a twelfth of the liquid's concentration. One minimum so stands for the liquid's many arrangements. Bound waters may come off as it relaxes, which leaves more than 12 outer ones, and those further ones are subtracted at water's own chemical potential. The solute's conformation isn't searched again among the waters, so it may keep an inner hydrogen bond that they would really open. A free ligand, or an ion with only water's ligands, usually has the mean of two or three independent searches. Any CCSD(T) value with outer waters is ωB97M-V's, plus what CCSD(T) changes in the reaction without them, in which each proton is for this counted as H₃O⁺ less H₂O. There is none if a species has another form among the waters.", "free_energies": "All methods share the terms for nuclear motion: a rigid rotor with B3LYP-D4's unscaled harmonic vibrations, from differences of its forces, with Grimme's free-rotor entropy for modes under about 100 cm⁻¹. Small imaginary wavenumbers, which waters' nearly free turns often give, count as real. The terms include the spin's multiplicity and the symmetry number, which for a complex and its clusters is that of its donors on the nearest ideal polyhedron, halved if it's chiral and its ligand isn't. A linear complex has the whole molecule's, if that is larger. Other forms, conformers and orbital degeneracy aren't counted. Solutes are at 1 mol/L, and water is the pure liquid.", "energies": "Final energies are single points by PySCF, in the def2-TZVPD basis with density fitting, in SMD's continuum of water at 25 °C, with SMD18's radii for Br and I and at least 2 Å for each metal. Elements past Kr have def2's scalar-relativistic core potentials, and there is no other relativity, no spin–orbit coupling and no counterpoise correction. The second continuum is C-PCM, with 1.2 times the van der Waals radii (1.32 Å for H, and at least 2.4 Å for metals) and no surface tensions. The values in a vacuum are on the same structures. There most ions with two or more negative charges don't bind their last electrons, which only the basis holds in. Open shells are unrestricted. Several fillings of the centre's open shell were tried where its levels lie close. ", "water": "With outer waters, a water molecule's chemical potential is the step from (H₂O)₁₂ to (H₂O)₁₃, by the means of about 16 searches of each. Without them, it's that of one molecule in the continuum, at 55.34 mol/L.", "protons": "With outer waters, the proton's chemical potential is calculated, as the step from (H₂O)₁₂ to H⁺(H₂O)₁₂. Without them it isn't calculated: its hydration free energy is −1112.5 kJ/mol, which Tissandier and colleagues derived from measurements (as given by Kelly, Cramer and Truhlar, J. Phys. Chem. B 111, 408).", "electrons": "The electron is at the standard hydrogen electrode, with H₂ gas at 1 bar calculated in the same method.", "properties": "Charges, spins and Wiberg's bond orders are of ωB97M-V's orbitals in SMD, in intrinsic atomic orbitals that are built on the free atoms' Hartree–Fock orbitals. The frontier levels are that calculation's too, where the lowest empty one is often a diffuse state, and the dipole is about the centre of mass.", "tests": "Of 464 species that were searched again with twice the starts, 13 came out over 14 kJ/mol lower with outer waters, which is 2.5 powers of ten in a constant, and 13 as much higher. The largest fall was 25 kJ/mol. Of 925 searches of outer waters on ions that had several, 1 ended over 25 kJ/mol above their middle one, or the lower of two. Such a stray is left out, but wouldn't be noticed in a complex with a ligand, which nearly always has only one. In 189 reactions with no outer waters, ωB97M-V/def2-QZVPPD was 2.9 kJ/mol from the main method on average (4.2% of their free energies' mean size). In 189 reactions with no outer waters, ωB97M-V by Psi4 was 0.9 kJ/mol from the main method on average (1.3% of their free energies' mean size).", "runs": "The runs below include those on rival forms, whose warnings needn't apply to the forms that are used."}, "doubts": ["Some of these results are doubtful; see the notes after them."], "results": [{"model": "with 12 outer waters", "equation": "[Ru(SO₄)(H₂O)₅]⁺ + e⁻ ⇌ [Ru(SO₄)(H₂O)₅]", "known_error": "Against 76 potentials that were measured, or follow from measured constants, ωB97M-V's values with 12 outer waters were 0.20 V off on average (34% of their mean size), with a mean error of +0.12. The other methods' average misses were: PBE0-D3(BJ) 0.19, r²SCAN-D4 0.31, CCSD(T) 0.08 (on 12). Between like-charged cases that differ only in the ion or the ligand, the 104 changes were off by 35% of their measured mean size, and 96% of the 83 of 0.2 V or more had the right sign. Within one oxidation state, the 46 changes were off by 14% of their measured mean size, and 100% of the 35 of 0.2 V or more had the right sign. The check of ωB97M-V, whose marks were 0.3 V, 50% and 85%, was passed. For the 4 with this case's charges, the mean error was +0.19. For the 5 with this ion, the mean error was +0.05, with a standard deviation of 0.07. Too few have this ligand to give an error for those.", "scatter": "Independent searches of one solute's outer waters scatter by about 6 kJ/mol, which here is a standard deviation of about 0.08 in the value.", "standard potential against the hydrogen electrode, in V": {"ωB97M-V": 0.3, "PBE0-D3(BJ)": 0.1, "r²SCAN-D4": -0.24}, "agreement": "The 3 methods differ in sign, and span 0.54, or 180% of ωB97M-V's value. They share the structures and the model of the water, whose errors aren't in that spread."}, {"model": "with no outer waters", "equation": "[Ru(SO₄)(H₂O)₅]⁺ + e⁻ ⇌ [Ru(SO₄)(H₂O)₅]", "known_error": "Against 76 potentials that were measured, or follow from measured constants, ωB97M-V's values with no outer waters were 0.47 V off on average (83% of their mean size), with a mean error of +0.43. The other methods' average misses were: PBE0-D3(BJ) 0.36, r²SCAN-D4 0.27, LC-ωPBE-D3(BJ) 0.44, CCSD(T) 0.29 (on 12). Between like-charged cases that differ only in the ion or the ligand, the 104 changes were off by 29% of their measured mean size, and 99% of the 83 of 0.2 V or more had the right sign. Within one oxidation state, the 46 changes were off by 18% of their measured mean size, and 100% of the 35 of 0.2 V or more had the right sign. The check of ωB97M-V, whose marks were 0.3 V, 50% and 85%, was missed. For the 4 with this case's charges, the mean error was +0.48. For the 5 with this ion, the mean error was +0.47, with a standard deviation of 0.24. Too few have this ligand to give an error for those.", "standard potential against the hydrogen electrode, in V": {"ωB97M-V": 0.61, "PBE0-D3(BJ)": 0.22, "r²SCAN-D4": -0.1, "LC-ωPBE-D3(BJ)": 0.31}, "agreement": "The 4 methods differ in sign, and span 0.71, or 116% of ωB97M-V's value. They share the structures and the model of the water, whose errors aren't in that spread.", "in_another_continuum": {"ωB97M-V in C-PCM": 0.9}}], "free_energy's_parts_kJ_per_mol, with H₂ as the reductant": {"ωB97M-V energy in a vacuum": 812.0, "ωB97M-V SMD solvation": 265.7, "the protons' cited hydration": -1112.5, "B3LYP-D4 nuclear motion, with spin and symmetry": -24.0, "total with no outer waters": -58.7, "ωB97M-V change to the model with outer waters": 29.3, "total with 12 outer waters": -29.4}, "species": [{"species": "[Ru(SO₄)(H₂O)₅]⁺", "spin": "doublet", "spins_tried": ["doublet"], "ωB97M-V_⟨S²⟩": 0.753, "coordination_number": 6, "shape": "octahedral", "opposite_each_other": ["H₂O and H₂O", "H₂O and H₂O", "H₂O and sulfuryl O of SO₄"], "bonds_to_the_centre": [{"donor": "sulfuryl O of SO₄", "B3LYP-D4_lengths_Å": [1.984], "ωB97M-V_bond_orders": [0.56]}, {"donor": "H₂O", "B3LYP-D4_lengths_Å": [2.046, 2.058, 2.07, 2.083, 2.094], "ωB97M-V_bond_orders": [0.41, 0.37, 0.34, 0.37, 0.33]}], "ωB97M-V_charges_e": {"Ru": 1.4, "SO₄": -1.41, "H₂O, on average": 0.2}, "ωB97M-V_spin_on_the_centre": 0.91, "most_positive_proton": {"on": "O", "ωB97M-V_charge_e": 0.453, "B3LYP-D4_bond_length_Å": 0.974}, "ωB97M-V_levels_eV": {"highest filled": -10.056, "lowest empty": -1.352}, "ωB97M-V_dipole_D": 28.18, "ωB97M-V_SMD_solvation_energy_kJ_per_mol": -562.6, "B3LYP-D4_zero_point_energy_kJ_per_mol": 384.9, "symmetry_number": 4, "searched": {"relaxations by the learned potential": 880, "constitutions ranked by DFT": 39, "forms that DFT began to relax": 21}, "other_forms": [{"form": "[Ru(HSO₄)(OH)(H₂O)₄]⁺", "spin": "doublet", "shape": "octahedral", "donors": {"sulfuryl O of HSO₄": 1, "H₂O": 4, "OH": 1}, "the_ligands'_movable_protons_are_on": {"sulfuryl O": 1}, "free_energy_above_it_with_no_outer_waters_kJ_per_mol": {"ωB97M-V": 10.0, "PBE0-D3(BJ)": 8.4, "r²SCAN-D4": 7.7, "LC-ωPBE-D3(BJ)": 10.2}}], "B3LYP-D4_harmonic_wavenumbers_cm⁻¹": "72i 61 111 133 144 146 160 167 170 180 197 214 229 246 273 290 398 412 418 428 431 448 458 465 489 502 509 564 603 609 652 755 767 787 790 795 815 978 994 1015 1108 1206 1582 1593 1598 1601 1602 3079 3177 3701 3703 3705 3739 3752 3773 3781 3782", "B3LYP-D4_atoms_Å": "Ru 0.000 0.000 0.000; O 0.698 1.616 0.915; S 0.551 3.061 0.322; O 1.219 3.024 -0.997; O 1.193 3.955 1.265; O -0.896 3.315 0.172; O -1.135 -0.454 1.655; O 1.098 0.496 -1.654; O -0.624 -1.749 -0.914; O -1.644 0.992 -0.807; O 1.570 -1.056 0.896; H -1.043 -1.355 2.014; H -2.088 -0.263 1.592; H 1.257 1.489 -1.621; H 1.968 0.063 -1.703; H -0.064 -2.538 -0.803; H -0.861 -1.697 -1.857; H -1.668 0.980 -1.779; H -1.588 1.953 -0.535; H 2.245 -0.476 1.292; H 2.052 -1.645 0.288", "its_clusters_with_outer_waters": [{"hydrogen_bonds_given_to_the_outer_waters": 8, "hydrogen_bonds_taken_from_them": 4, "ωB97M-V_charge_on_them_e": 0.59, "B3LYP-D4_bonds_to_the_centre_Å": {"sulfuryl O of SO₄": [2.024], "H₂O": [2.017, 2.054, 2.072, 2.085, 2.107]}, "ωB97M-V_chemical_potential_less_that_with_no_outer_waters_kJ_per_mol": -50.7}], "the_first_cluster's_B3LYP-D4_atoms_Å": "Ru 0.000 0.000 0.000; O -0.502 1.626 1.096; S -0.725 3.049 0.490; O 0.561 3.429 -0.144; O -1.075 3.914 1.604; O -1.792 2.935 -0.518; O -1.668 -0.972 0.701; O 1.611 1.045 -0.778; O 0.596 -1.640 -1.011; O -1.096 0.646 -1.679; O 1.003 -0.692 1.692; H -1.450 -1.773 1.246; H -2.281 -1.237 -0.045; H 1.376 2.008 -0.719; H 2.516 0.972 -0.337; H 0.709 -2.535 -0.571; H 0.439 -1.754 -1.987; H -0.483 0.786 -2.464; H -1.498 1.527 -1.459; H 1.985 -0.898 1.613; H 0.570 -1.503 2.050; O 0.987 -3.949 0.192; H 1.961 -3.949 0.416; H 0.818 -4.756 -0.318; O -0.521 -2.888 2.153; H -0.777 -3.409 2.928; H -0.034 -3.487 1.534; O 3.949 1.164 0.371; H 3.690 1.971 0.890; H 4.667 1.432 -0.253; O 3.567 -3.737 0.870; H 3.663 -2.785 1.126; H 4.189 -3.870 0.138; O 1.194 1.720 3.374; H 0.503 1.715 2.678; H 1.538 0.814 3.323; O 2.833 3.258 1.703; H 2.346 2.747 2.391; H 2.137 3.467 1.048; O 3.583 -1.140 1.689; H 3.874 -0.328 1.203; H 3.773 -0.967 2.643; O 0.265 -1.940 -3.647; H 0.830 -2.619 -4.050; H -0.637 -2.149 -3.939; O 0.750 0.803 -3.556; H 1.424 0.883 -2.856; H 0.715 -0.158 -3.756; O -3.080 -1.321 -1.509; H -2.888 -2.142 -1.988; H -2.473 -0.652 -1.891; O 3.963 -0.577 4.355; H 3.485 -1.204 4.921; H 3.554 0.282 4.549; O 5.901 1.911 -1.405; H 6.802 1.822 -1.055; H 5.898 1.364 -2.207"}, {"species": "[Ru(SO₄)(H₂O)₅]", "spin": "singlet", "spins_tried": ["singlet"], "coordination_number": 6, "shape": "octahedral", "opposite_each_other": ["H₂O and H₂O", "H₂O and H₂O", "H₂O and sulfuryl O of SO₄"], "bonds_to_the_centre": [{"donor": "sulfuryl O of SO₄", "B3LYP-D4_lengths_Å": [2.12], "ωB97M-V_bond_orders": [0.34]}, {"donor": "H₂O", "B3LYP-D4_lengths_Å": [2.136, 2.138, 2.146, 2.146, 2.159], "ωB97M-V_bond_orders": [0.31, 0.31, 0.28, 0.28, 0.27]}], "ωB97M-V_charges_e": {"Ru": 0.91, "SO₄": -1.58, "H₂O, on average": 0.13}, "most_positive_proton": {"on": "O", "ωB97M-V_charge_e": 0.434, "B3LYP-D4_bond_length_Å": 0.972}, "ωB97M-V_levels_eV": {"highest filled": -8.02, "lowest empty": 0.526}, "ωB97M-V_dipole_D": 24.68, "ωB97M-V_SMD_solvation_energy_kJ_per_mol": -296.9, "B3LYP-D4_zero_point_energy_kJ_per_mol": 379.5, "symmetry_number": 4, "searched": {"relaxations by the learned potential": 660, "constitutions ranked by DFT": 36, "forms that DFT began to relax": 7}, "B3LYP-D4_harmonic_wavenumbers_cm⁻¹": "111i 46 53 100 111 114 118 125 134 158 167 181 190 240 261 268 367 372 379 385 392 412 423 452 476 542 555 569 573 602 621 664 671 680 702 707 919 945 975 985 1051 1139 1591 1597 1597 1599 1604 3180 3197 3727 3728 3738 3779 3781 3797 3799 3808", "B3LYP-D4_atoms_Å": "Ru 0.000 0.000 0.000; O 0.293 -1.742 1.172; S -0.564 -2.977 0.936; O -0.371 -3.412 -0.476; O -1.989 -2.598 1.148; O -0.140 -4.016 1.876; O -0.241 1.797 -1.171; O -0.099 -1.146 -1.800; O -2.123 -0.127 0.222; O 0.103 1.132 1.821; O 2.129 0.125 -0.239; H -0.237 -2.085 -1.489; H 0.879 1.714 1.880; H -0.794 2.473 -0.745; H -0.871 -0.928 -2.346; H 2.427 -0.150 -1.123; H -2.276 -1.034 0.613; H 0.597 2.247 -1.370; H 0.163 0.553 2.600; H -2.474 0.507 0.867; H 2.600 -0.462 0.376", "its_clusters_with_outer_waters": [{"hydrogen_bonds_given_to_the_outer_waters": 8, "hydrogen_bonds_taken_from_them": 8, "ωB97M-V_charge_on_them_e": 0.15, "B3LYP-D4_bonds_to_the_centre_Å": {"sulfuryl O of SO₄": [2.115], "H₂O": [2.148, 2.152, 2.157, 2.159, 2.173]}, "ωB97M-V_chemical_potential_less_that_with_no_outer_waters_kJ_per_mol": -28.4}], "the_first_cluster's_B3LYP-D4_atoms_Å": "Ru 0.000 0.000 0.000; O 0.010 -1.382 1.601; S -0.952 -2.530 1.739; O -0.776 -3.435 0.564; O -2.338 -2.014 1.769; O -0.609 -3.233 2.993; O 0.134 1.521 -1.546; O -0.252 -1.615 -1.393; O -2.143 0.167 0.203; O 0.301 1.583 1.433; O 2.136 -0.180 -0.198; H -0.566 -2.405 -0.896; H 1.041 2.144 1.118; H -0.660 2.120 -1.584; H -0.871 -1.446 -2.159; H 2.334 -0.582 -1.084; H -2.417 -0.570 0.805; H 0.884 2.099 -1.279; H 0.569 1.243 2.336; H -2.371 1.014 0.657; H 2.532 -0.803 0.467; O 2.325 2.545 -0.211; H 2.621 1.608 -0.204; H 3.115 3.093 -0.332; O -1.653 -0.967 -3.561; H -2.295 -0.312 -3.191; H -0.909 -0.430 -3.911; O -3.376 0.706 -2.230; H -3.041 1.626 -2.223; H -3.060 0.372 -1.361; O 1.780 -1.912 3.990; H 0.952 -2.377 3.753; H 2.318 -1.970 3.168; O 0.922 0.692 3.859; H 1.574 1.231 4.332; H 1.257 -0.241 3.918; O -2.044 3.099 -1.532; H -1.949 4.013 -1.837; H -2.181 3.145 -0.556; O 3.116 -2.021 1.525; H 2.741 -2.823 1.076; H 4.078 -2.142 1.519; O 2.228 -1.422 -2.610; H 1.380 -1.766 -2.254; H 1.921 -0.743 -3.248; O -2.165 2.699 1.171; H -2.588 3.116 1.936; H -1.240 2.477 1.437; O 0.711 0.488 -4.018; H 0.889 1.167 -4.685; H 0.530 0.973 -3.176; O 1.878 -4.126 0.327; H 2.130 -4.368 -0.577; H 0.919 -3.892 0.292; O 1.250 -5.374 2.835; H 1.640 -5.153 1.967; H 0.572 -4.675 2.950"}], "notes_on_the_results": {"doubts": ["[Ru(SO₄)(H₂O)₅]⁺: In a cluster with outer waters: It has an imaginary wavenumber of 121i cm⁻¹, which was counted as real, so it may not be a minimum.", "[Ru(SO₄)(H₂O)₅]: It has an imaginary wavenumber of 111i cm⁻¹, which was counted as real, so it may not be a minimum."]}, "run_times": ["a search by a learned potential (OrbMol-v2, with a cheap continuum), with single points by B3LYP-D4 in C-PCM water in PySCF, 3 runs (21 atoms): 248 to 315 s each on 16 vCPUs (AMD EPYC, Intel Xeon).", "relaxation of the likeliest forms by B3LYP-D4 in C-PCM water, in PySCF, 3 runs (21 atoms): 928 to 1,457 s each on 16 vCPUs (AMD EPYC).", "a search by a learned potential (OrbMol-v2, with a cheap continuum), with single points and forces by B3LYP-D4 in C-PCM water in PySCF, 4 runs (21 atoms): 390 to 518 s each on 16 vCPUs (AMD EPYC).", "a search by a learned potential (OrbMol-v2, with a cheap continuum), with single points by B3LYP-D4 in C-PCM water in PySCF (3 atoms): 18 s on 8 vCPUs (AMD EPYC).", "relaxation of the likeliest forms by B3LYP-D4 in C-PCM water, in PySCF (3 atoms): 17 s on 4 vCPUs (AMD EPYC).", "vibrations by B3LYP-D4 in C-PCM water, in PySCF, 2 runs (2 to 3 atoms): 5 to 7 s each on 4 vCPUs (AMD EPYC).", "def2-TZVPD single points in PySCF, in four functionals in SMD water, and in ωB97M-V also in C-PCM and a vacuum, 13 runs (2 to 21 atoms): 5 to 2,153 s each on 4 vCPUs (AMD EPYC, Intel Xeon).", "vibrations by B3LYP-D4 in C-PCM water, in PySCF, 3 runs (21 atoms): 540 to 989 s each on 16 vCPUs (AMD EPYC, Intel Xeon).", "a search of outer waters by a learned potential (OrbMol-v2, with a cheap continuum), 3 runs (57 atoms): 768 to 1,372 s each on 32 vCPUs (AMD EPYC, Intel Xeon).", "relaxation with outer waters by B3LYP-D4 in C-PCM water, in PySCF, 2 runs (57 atoms): 2,011 to 2,661 s each on 32 vCPUs (AMD EPYC, Intel Xeon).", "def2-TZVPD single points in PySCF, in three functionals in SMD water, 3 runs (57 atoms): 822 to 1,373 s each on 32 vCPUs (AMD EPYC).", "vibrations with outer waters by B3LYP-D4 in C-PCM water, in PySCF, 7 runs (57 atoms): 1,955 to 2,643 s each on 32 vCPUs (AMD EPYC, Intel Xeon).", "relaxation of the likeliest forms by B3LYP-D4 in C-PCM water, in PySCF, 2 runs (21 atoms): 205 to 844 s each on 8 vCPUs (AMD EPYC).", "relaxation with outer waters by B3LYP-D4 in C-PCM water, in PySCF (57 atoms): 1,795 s on 16 vCPUs (AMD EPYC).", "relaxation by B3LYP-D4 in C-PCM water, in PySCF (2 atoms): 17 s on 4 vCPUs (AMD EPYC)."]}